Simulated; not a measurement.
{"material": "NiSi₂ on Cd₂SeTe(001)", "family": "semiconductors under one contact", "design": {"semiconductor": "Cd2SeTe", "face": "(001)", "contact": "NiSi2"}, "name": "NiSi₂ on Cd₂SeTe(001)", "semiconductor": "Cd2SeTe", "semiconductor_face": "(001)", "contact": "NiSi2", "contact_structure": "fluorite type", "contact_space_group": "Fm-3m", "spin": "none, so any magnetic order is left out", "terminating_element": null, "segregated_element": null, "method": "Periodic cells of alternating semiconductor and contact, each with two interfaces and its own orientation of the contact, which takes the strain. The learned potential PET-MAD chose each cell's endings and arrangement. Our DFT code then relaxed all but the semiconductor's middle in r²SCAN (PAW, 480 eV). A barrier joins r²SCAN's Fermi level to the bulk's HSE06 band edges through the electrostatic potential in that middle, with spin–orbit coupling in the valence edge. It and the interface energy are means of the cell's two interfaces. The interface energy is against the bulk semiconductor and the strained contact, whose strain energy is the learned potential's, at the chemical potentials given, which are in the middle of any range that is left free, and against the pure element for any added atoms. That with no reservoir has each cell at the potentials that favour it least, of those that the two crystals allow with the difference between the two mixed elements held as given. A relaxation has settled once its forces are under 0.12 eV/Å and the next step promises under 0.03 eV, or once they are under 0.35 eV/Å and two steps have gained under 0.03 eV.", "check_against_measurements": {"summary": "The calculated electron barriers were compared with 84 published values, for cleanly laid metals and a few silicides on 16 semiconductors, and their difference between two semiconductors under one contact was 0.42 eV off (root mean square), or 0.38 eV without two partly finished cases. Diamond, SiC, GaN and ZnO were then set aside, as their barriers had been 0.6 to 1.2 eV off in separate checks of changing the contact, and on the other eleven it was 0.30 eV off, against 0.58 eV for predicting none, with barriers that were 0.16 eV too low on average, and nearly 0.4 eV on ZnS, ZnTe and CdTe. The difference between two contacts on one III–V crystal was worse than predicting none, and so was that between two nitrides or other such compounds on Si or Ge. On Ge, counting a later comparison, six of the seven contacts that were calculated under 0.35 eV measure 0.49 to 0.60. The ordered alloys, InAs, GaSb, AlSb, AlP, BP, BAs, BeTe, CdSe, the polar faces of CdS, compound contacts on any of these but Si and Ge, hole barriers, interface energies and the effect of changing the face are unchecked.", "properties": {"electron barrier": {"bar": "missed, with an error in a change of 0.42 eV, against a bar of 0.40 and 1.50 for predicting no change, once two partly finished cases are counted", "least_change_taken_as_resolved": "0.45 eV"}}, "failed": {"a barrier's change between two contacts on one III–V crystal": "an error in a change of 0.22 eV, against a bar of 0.40 and 0.17 for predicting no change", "a barrier's change between two nitrides or other such compounds on Si or Ge": "an error in a change of 0.36 eV, against a bar of 0.40 and 0.26 for predicting no change"}}, "notes": ["with one cell, the barrier is that of the arrangement found, and another search could give a different one", "every interface is clean and at 0 K; the search lets the outer 3 to 4 Å of each crystal mix, which for a reactive metal can take up most or all of the contact, as that may be only 11 Å thick", "the search is short and can miss the lowest arrangement, and the barriers have no image lowering or band bending", "the k-mesh is shifted to leave out the zone's centre, so states at a band's very edge aren't sampled; a negative barrier means that the Fermi level lies in the band, and its size is rough", "VASP supplied the band edges' small steps from the k-mesh to the true extrema, and the spin–orbit shift", "the two mixed elements' chemical potentials differ as the energies of formation of CdSe and CdTe do, or as nearly as the contact allows", "Cd₂SeTe is an ordered crystal, which stands for the alloy with equal parts", "a parent compound's calculated gap is 0.2 to 0.4 eV too narrow, so this crystal's is probably narrower than the real alloy's"], "caution": "Some of these results are doubtful; see the notes after them.", "electron_barrier_eV": 0.31, "hole_barrier_eV": 0.79, "hse06_band_gap_eV": 1.1, "interface_energy_J_per_m2": 1.06, "interface_energy_with_no_reservoir_J_per_m2": 1.17, "values_are": "means over the cells", "cells_without_a_result": 0, "barrier_standard_error_eV": 0.34, "barrier_standard_error_is": "from the difference between a cell's two interfaces", "chemical_potentials_against_the_elements_eV": {"Cd": -0.55, "Se": -0.95, "Te": -0.55, "Ni": -0.53, "Si": -0.26}, "cells": [{"contact_face": "(111)", "contact_strains_percent": [0.3, -3.5], "area_angstrom2": 60.8, "formula": "Cd27Ni21Se15Si39Te12", "electron_barrier_eV": 0.31, "hole_barrier_eV": 0.79, "interface_energy_J_per_m2": 1.06, "rough_electron_barriers_at_the_semiconductors_upper_and_lower_faces_from_the_field_in_its_middle_eV": [-0.03, 0.65], "k_mesh": [4, 4, 1], "largest_force_eV_per_angstrom": 0.059, "relaxation_settled": true, "thickest_mixed_layer_angstrom": 0.0, "contact_atoms": 60, "contact_atoms_over_3.6_angstrom_from_the_semiconductors": 40, "structure_from_the_learned_potential": {"lattice_angstrom": [[4.5, 4.501, 0.0], [-9.0, 4.501, 0.0], [-2.535, -0.482, 41.389]], "species": ["Si", "Si", "Si", "Si", "Si", "Si", "Si", "Si", "Si", "Si", "Ni", "Ni", "Ni", "Ni", "Ni", "Si", "Si", "Si", "Si", "Si", "Ni", "Se", "Se", "Se", "Cd", "Cd", "Cd", "Te", "Te", "Te", "Cd", "Cd", "Cd", "Se", "Se", "Se", "Cd", "Cd", "Cd", "Te", "Te", "Te", "Cd", "Cd", "Cd", "Se", "Se", "Se", "Cd", "Cd", "Cd", "Te", "Te", "Te", "Cd", "Cd", "Cd", "Se", "Se", "Se", "Cd", "Cd", "Cd", "Te", "Te", "Te", "Cd", "Cd", "Cd", "Se", "Se", "Se", "Cd", "Cd", "Cd", "Si", "Si", "Si", "Si", "Ni", "Ni", "Ni", "Ni", "Ni", "Si", "Si", "Si", "Si", "Si", "Si", "Si", "Si", "Si", "Si", "Ni", "Ni", "Ni", "Ni", "Ni", "Si", "Si", "Si", "Si", "Si", "Si", "Si", "Si", "Si", "Si", "Ni", "Ni", "Ni", "Ni", "Ni"], "cartesian_positions_angstrom": [[-6.589, 5.572, -19.331], [-2.984, 6.458, -19.319], [3.304, 4.667, -19.317], [-0.301, 3.77, -19.25], [-3.903, 2.863, -19.23], [-8.088, 4.057, -17.738], [1.765, 3.166, -17.709], [-0.914, 5.826, -17.708], [-4.508, 4.943, -17.684], [-1.835, 2.245, -17.67], [3.314, 4.66, -17.093], [-6.581, 5.62, -17.099], [-2.975, 6.459, -17.08], [-0.325, 3.756, -16.955], [-3.938, 2.852, -16.926], [-5.021, 7.095, -16.148], [0.313, 1.647, -16.147], [-6.075, 3.522, -16.14], [1.216, 5.25, -16.119], [-2.407, 4.407, -16.092], [4.183, 4.404, -14.743], [-7.025, 4.217, -14.023], [1.955, 4.8, -13.958], [-2.822, 4.627, -13.844], [-5.638, 6.546, -13.542], [-2.055, 2.479, -12.459], [-2.112, 6.727, -12.27], [0.359, 2.271, -11.157], [-4.585, 6.751, -10.929], [-4.333, 2.225, -10.766], [-0.073, 0.16, -9.383], [0.018, 4.315, -9.277], [-4.561, 4.522, -9.18], [-6.838, 4.503, -7.796], [2.269, 4.502, -7.789], [-2.238, 4.498, -7.8], [-2.25, 6.751, -6.324], [-6.75, 6.751, -6.324], [-2.25, 2.25, -6.324], [0.0, 6.751, -4.631], [-4.5, 6.751, -4.631], [0.0, 2.25, -4.631], [-4.5, 4.501, -2.94], [0.0, 0.0, -2.94], [0.0, 4.501, -2.94], [-6.75, 4.501, -1.47], [2.25, 4.501, -1.47], [-2.25, 4.501, -1.47], [-2.25, 6.751, 0.0], [-6.75, 6.751, 0.0], [-2.25, 2.25, 0.0], [0.0, 6.751, 1.693], [-4.5, 6.751, 1.693], [0.0, 2.25, 1.693], [-4.5, 4.501, 3.384], [0.0, 0.0, 3.384], [0.0, 4.501, 3.384], [-6.75, 4.501, 4.854], [2.25, 4.501, 4.854], [-2.25, 4.501, 4.854], [-2.25, 6.751, 6.324], [-6.75, 6.751, 6.324], [-2.25, 2.25, 6.324], [-0.003, 6.776, 8.031], [-4.522, 6.807, 8.036], [0.026, 2.121, 8.016], [0.176, 4.413, 9.558], [-4.726, 4.562, 9.69], [-8.938, 4.46, 9.862], [-2.24, 4.548, 10.757], [2.28, 4.607, 11.236], [-6.79, 4.483, 11.465], [-2.543, 2.543, 12.375], [-1.858, 6.522, 12.395], [2.752, 3.49, 13.579], [-7.124, 4.504, 14.203], [0.124, 6.179, 14.244], [-0.708, 2.598, 14.302], [-3.557, 5.356, 14.302], [-1.978, 6.868, 15.044], [-2.881, 3.258, 15.05], [-0.154, 0.522, 15.1], [-5.594, 5.905, 15.099], [0.678, 4.162, 15.167], [-4.077, 7.446, 15.772], [1.352, 2.08, 15.801], [-2.242, 1.148, 15.79], [-4.955, 3.839, 15.791], [-1.384, 4.767, 15.799], [-0.169, 0.527, 17.351], [-1.995, 6.85, 17.337], [-5.587, 5.951, 17.36], [-2.872, 3.224, 17.348], [0.746, 4.134, 17.395], [-2.256, 1.164, 18.189], [1.333, 2.044, 18.211], [-4.958, 3.846, 18.161], [-1.367, 4.764, 18.156], [-4.059, 7.447, 18.185], [-7.038, 4.461, 18.956], [-3.446, 5.365, 18.955], [-0.746, 2.682, 18.959], [2.86, 3.572, 18.95], [0.154, 6.271, 18.968], [-2.266, 1.157, 20.51], [1.336, 2.043, 20.518], [-4.958, 3.851, 20.503], [-1.36, 4.758, 20.498], [-4.053, 7.444, 20.503], [0.146, 6.278, 21.302], [-0.759, 2.681, 21.278], [-7.036, 4.453, 21.282], [-3.431, 5.363, 21.275], [2.858, 3.566, 21.261]]}, "structure_relaxed_in_r2scan": {"lattice_angstrom": [[4.5, 4.501, 0.0], [-9.0, 4.501, 0.0], [-2.52, -0.451, 41.435]], "species": ["Si", "Si", "Si", "Si", "Si", "Si", "Si", "Si", "Si", "Si", "Ni", "Ni", "Ni", "Ni", "Ni", "Si", "Si", "Si", "Si", "Si", "Ni", "Se", "Se", "Se", "Cd", "Cd", "Cd", "Te", "Te", "Te", "Cd", "Cd", "Cd", "Se", "Se", "Se", "Cd", "Cd", "Cd", "Te", "Te", "Te", "Cd", "Cd", "Cd", "Se", "Se", "Se", "Cd", "Cd", "Cd", "Te", "Te", "Te", "Cd", "Cd", "Cd", "Se", "Se", "Se", "Cd", "Cd", "Cd", "Te", "Te", "Te", "Cd", "Cd", "Cd", "Se", "Se", "Se", "Cd", "Cd", "Cd", "Si", "Si", "Si", "Si", "Ni", "Ni", "Ni", "Ni", "Ni", "Si", "Si", "Si", "Si", "Si", "Si", "Si", "Si", "Si", "Si", "Ni", "Ni", "Ni", "Ni", "Ni", "Si", "Si", "Si", "Si", "Si", "Si", "Si", "Si", "Si", "Si", "Ni", "Ni", "Ni", "Ni", "Ni"], "cartesian_positions_angstrom": [[-6.587, 5.578, -19.324], [-2.989, 6.448, -19.315], [3.305, 4.656, -19.319], [-0.316, 3.754, -19.234], [-3.918, 2.841, -19.224], [-8.089, 4.057, -17.777], [1.769, 3.166, -17.748], [-0.913, 5.823, -17.731], [-4.504, 4.941, -17.703], [-1.834, 2.246, -17.706], [3.312, 4.662, -17.103], [-6.574, 5.625, -17.092], [-2.972, 6.477, -17.089], [-0.315, 3.755, -16.966], [-3.923, 2.858, -16.951], [-5.01, 7.116, -16.142], [0.307, 1.641, -16.178], [-6.082, 3.546, -16.118], [1.224, 5.262, -16.114], [-2.418, 4.424, -16.088], [4.175, 4.435, -14.729], [-7.062, 4.248, -13.994], [1.928, 4.77, -13.932], [-2.805, 4.613, -13.824], [-5.647, 6.579, -13.516], [-2.034, 2.46, -12.456], [-2.124, 6.728, -12.268], [0.368, 2.271, -11.126], [-4.58, 6.744, -10.893], [-4.331, 2.23, -10.773], [-0.07, 0.155, -9.364], [0.014, 4.329, -9.266], [-4.559, 4.511, -9.159], [-6.836, 4.501, -7.781], [2.266, 4.503, -7.778], [-2.236, 4.499, -7.786], [-2.25, 6.751, -6.324], [-6.75, 6.751, -6.324], [-2.25, 2.25, -6.324], [0.0, 6.751, -4.631], [-4.5, 6.751, -4.631], [0.0, 2.25, -4.631], [-4.5, 4.501, -2.94], [0.0, 0.0, -2.94], [0.0, 4.501, -2.94], [-6.75, 4.501, -1.47], [2.25, 4.501, -1.47], [-2.25, 4.501, -1.47], [-2.25, 6.751, 0.0], [-6.75, 6.751, 0.0], [-2.25, 2.25, 0.0], [0.0, 6.751, 1.693], [-4.5, 6.751, 1.693], [0.0, 2.25, 1.693], [-4.5, 4.501, 3.384], [0.0, 0.0, 3.384], [0.0, 4.501, 3.384], [-6.75, 4.501, 4.854], [2.25, 4.501, 4.854], [-2.25, 4.501, 4.854], [-2.25, 6.751, 6.324], [-6.75, 6.751, 6.324], [-2.25, 2.25, 6.324], [-0.006, 6.778, 8.026], [-4.521, 6.816, 8.03], [0.023, 2.137, 8.009], [0.156, 4.426, 9.569], [-4.735, 4.57, 9.68], [-8.926, 4.479, 9.857], [-2.263, 4.548, 10.763], [2.278, 4.609, 11.196], [-6.782, 4.503, 11.462], [-2.58, 2.521, 12.364], [-1.813, 6.531, 12.38], [2.725, 3.437, 13.536], [-7.147, 4.49, 14.195], [0.127, 6.188, 14.232], [-0.689, 2.572, 14.258], [-3.566, 5.368, 14.306], [-1.989, 6.873, 15.031], [-2.863, 3.264, 15.035], [-0.187, 0.495, 15.1], [-5.612, 5.907, 15.106], [0.699, 4.139, 15.153], [-4.073, 7.438, 15.818], [1.323, 2.062, 15.828], [-2.262, 1.172, 15.81], [-4.943, 3.83, 15.788], [-1.372, 4.771, 15.797], [-0.182, 0.512, 17.347], [-1.994, 6.841, 17.316], [-5.6, 5.952, 17.352], [-2.868, 3.236, 17.322], [0.748, 4.127, 17.379], [-2.261, 1.174, 18.189], [1.318, 2.033, 18.225], [-4.957, 3.844, 18.142], [-1.358, 4.773, 18.15], [-4.051, 7.428, 18.197], [-7.038, 4.453, 18.984], [-3.438, 5.355, 18.983], [-0.755, 2.696, 18.986], [2.856, 3.575, 18.96], [0.158, 6.281, 18.996], [-2.26, 1.176, 20.509], [1.342, 2.057, 20.538], [-4.952, 3.855, 20.493], [-1.356, 4.774, 20.485], [-4.038, 7.446, 20.513], [0.152, 6.29, 21.317], [-0.76, 2.71, 21.291], [-7.021, 4.461, 21.302], [-3.418, 5.358, 21.288], [2.878, 3.592, 21.266]]}}], "notes_on_the_results": {"notes": ["at electron barriers under 0.14 eV the Fermi level is inside r²SCAN's own conduction band, whose electrons may hold the barrier up", "the search could add or remove atoms at the chemical potentials given, as if from a reservoir, and the interface energy includes what that gained; had the two crystals been their only source, with pure elements left over or the alloy's proportions shifted, the same cells would give 1.17 J/m², or less if those elements reacted in turn", "along (001) this ordered alloy is a stack of pure planes, and the search tried only three of each face's four endings, so which parent compound's layer meets the contact, and a surplus of up to a plane, may come from that limit or from only a slight preference"]}, "run_times": ["structure search with the learned potential PET-MAD, 2 runs (114 to 157 atoms): 629 to 784 s each on 16 vCPUs (AMD EPYC, Intel Xeon).", "r²SCAN relaxation in our DFT code (114 atoms): 154 s on 16 vCPUs (Intel Xeon).", "r²SCAN single point in our DFT code (114 atoms): 1,421 s on 16 vCPUs (Intel Xeon)."]}